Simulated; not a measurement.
{"formula": "Ca2AlMoO6", "space_group": "P2_1/c", "property": "effective masses", "method": {"name": "r²SCAN+U without spin–orbit coupling or phonons, as the bare bands' conductivity masses, averaged over each edge's carriers at 300 K", "program": "The DFT code and BoltzTraP2 26.3.1"}, "notes": ["A carrier's mass is the harmonic mean over directions.", "The distance to the next band is the least at one k-point, among the states within 0.1 eV of the edge.", "A density-of-states mass is that of one band with both spins which would hold as many carriers.", "The moments are held in their order, which a real crystal may have lost at 300 K. Another order, even of nearly the same energy, can halve or double a heavy mass.", "Values are capped at 50 mₑ. A heavier mass is only rough, and the interpolation's noise can make it far too light.", "These masses can depend strongly on the U, and with the same U two codes differed by a quarter in one of our tests. Real carriers in such a crystal may hop as small polarons, which are left out.", "Coordinates of k are in the reciprocal axes of the conventional cell.", "The remaining notes are on the crystal's structure and ground state.", "The gap in r²SCAN+U may be too narrow, but a U on Mo or W can also open a gap in a crystal that is really a metal.", "r²SCAN+U can choose the wrong magnetic order, or give one to a crystal that really has none.", "A U can give moments to a compound with one d electron that really has none, as it does the metal SrVO₃, and VO₂, whose ions really pair."], "caution": "Some of these results are doubtful; see the notes after them.", "structure": {"cell": {"a": 5.328, "b": 5.372, "c": 9.264, "beta": 124.63}, "sites": [["Ca", "4e", 0.2402, 0.0378, 0.7467], ["Al", "2a", 0, 0, 0], ["Mo", "2d", 0.5, 0, 0.5], ["O", "4e", 0.1635, 0.2191, 0.4603], ["O", "4e", 0.2566, 0.7148, 0.4651], ["O", "4e", 0.3144, 0.0164, 0.2427]], "relaxed_in": "r²SCAN+U (U = 2.7 eV on Mo)", "starting_structure": "a calculated one from the Alexandria database"}, "values": {"electron_mass_mₑ": 1.9, "electron_masses_by_direction_mₑ": {"along b": 0.99, "along a": 1.9, "normal to the ab plane": "over 50"}, "electron_density_of_states_mass_mₑ": 2.9, "effective_density_of_conduction_states_at_300_K_per_cm3": 1.2e+20, "conduction_bottom_at": "Γ", "distance_to_the_next_conduction_band_of_its_spin_eV": 0.0, "distance_to_the_conduction_bottom_of_the_other_spin_eV": 0.58, "hole_mass_mₑ": 4.9, "hole_masses_by_direction_mₑ": {"at 4° from the normal to the ab plane": 3.1, "at 4° from a": 6.6, "along b": 7.5}, "hole_density_of_states_mass_mₑ": 6.4, "effective_density_of_valence_states_at_300_K_per_cm3": 4.1e+20, "valence_top_at": "near k = (0.46, 0, −0.25)", "distance_to_the_next_valence_band_of_its_spin_eV": 0.0, "distance_to_the_valence_top_of_the_other_spin_eV": 1.71}, "ground_state": {"method": "r²SCAN+U", "program": "dft", "energy_above_hull_meV_per_atom": 8, "magnetic_order": "ferromagnetic"}, "notes_on_the_results": {"notes": ["Electrons, whose edge lies at Γ: 0.99 mₑ along b, 1.88 along a and 110 normal to the ab plane, with a harmonic mean of 1.93. Their density-of-states mass, that of one band with both spins which would hold as many carriers as all their valleys do, is 2.87 mₑ. At the edge's own wavevector, the next band of its spin lies 0.03 eV higher. Among the states within 0.1 eV of the edge, that vertical distance falls to zero. The other spin's edge lies about 0.58 eV higher."], "on_the_method": {"known_error": "We have no test on magnets or on bands as narrow as its holes', whose masses depend strongly on the functional and the U, and whose real carriers often hop as small polarons."}}, "run_times": {"this_property": ["r²SCAN+U single point with band energies, 7 runs (20 atoms, 192 k-points, spin-polarised): from 19 s (bands at 2 k-points) to 57 s (bands at 290 k-points) on 16 vCPUs (AMD EPYC), summing to 4.5 min.", "BoltzTraP2, band interpolation and Boltzmann transport (20 atoms, 6 bands, 617 irreducible k-points): 27 s on 4 vCPUs (Intel Xeon).", "Together these used 74 vCPU-minutes."]}}